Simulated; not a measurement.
{"formula": "Mg5Zn6", "space_group": "Cmmm", "property": "electric field gradients and quadrupole couplings", "method": {"name": "r²SCAN", "program": "dft", "known_error": "In our tests on 74 crystals, 83 quadrupole couplings of various elements lay typically 10% from the measured ones, and within 25% four times in five, though small ones can be far off."}, "notes": ["The gradients are for atoms at rest. Vzz is the tensor's principal value of largest size. A coupling is the size of eQVzz/h, for the isotope's tabulated quadrupole moment Q (Stone, IAEA, INDC(NDS)-0833, 2021). A site's number counts its element's sites in the structure's order."], "caution": "Some of these results are doubtful; see the notes after them.", "structure": {"cell": {"a": 4.338, "b": 28.364, "c": 3.113}, "sites": [["Mg", "2a", 0, 0, 0], ["Mg", "4i", 0, 0.373, 0], ["Mg", "4j", 0, 0.1897, 0.5], ["Zn", "4i", 0, 0.2742, 0], ["Zn", "4j", 0, 0.0896, 0.5], ["Zn", "4j", 0, 0.4565, 0.5]], "relaxed_in": "r²SCAN", "starting_structure": "a calculated one from the Alexandria database"}, "values": {"sites": {"Mg1": {"Vzz_1e21_V_per_m2": -0.1, "asymmetry": 0.61, "isotope": "25Mg", "quadrupole_coupling_size_MHz": 0.46, "highest_NQR_line_MHz": 0.13}, "Mg2": {"Vzz_1e21_V_per_m2": -0.24, "asymmetry": 0.39, "isotope": "25Mg", "quadrupole_coupling_size_MHz": 1.17, "highest_NQR_line_MHz": 0.341}, "Mg3": {"Vzz_1e21_V_per_m2": -0.19, "asymmetry": 0.04, "isotope": "25Mg", "quadrupole_coupling_size_MHz": 0.917, "highest_NQR_line_MHz": 0.275}, "Zn1": {"Vzz_1e21_V_per_m2": 4.78, "asymmetry": 0.43, "Vzz_axis": "along c", "isotope": "67Zn", "quadrupole_coupling_size_MHz": 14.1, "highest_NQR_line_MHz": 4.09}, "Zn2": {"Vzz_1e21_V_per_m2": 4.76, "asymmetry": 0.52, "Vzz_axis": "along c", "isotope": "67Zn", "quadrupole_coupling_size_MHz": 14.0, "highest_NQR_line_MHz": 4.02}, "Zn3": {"Vzz_1e21_V_per_m2": 5.93, "asymmetry": 0.08, "Vzz_axis": "along c", "isotope": "67Zn", "quadrupole_coupling_size_MHz": 17.5, "highest_NQR_line_MHz": 5.24}}}, "ground_state": {"method": "r²SCAN", "program": "dft", "energy_above_hull_meV_per_atom": 39, "magnetic_order": "none"}, "notes_on_the_results": {"notes": ["At Mg1, Mg2 and Mg3, a coarser mesh of k-points may change the gradient by up to a quarter, or by 0.04 × 10²¹ V/m² where it is small."]}, "run_times": {"this_property": ["r²SCAN single point with electric field gradients (11 atoms, 990 k-points): 16 s on 16 vCPUs (AMD EPYC).", "r²SCAN single point with electric field gradients (11 atoms, 448 k-points): 25 s on 4 vCPUs (AMD EPYC).", "Together these used 5.9 vCPU-minutes."]}}